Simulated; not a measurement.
{"material": "amorphous SiO₂/largely crystalline HfO₂ with an oxide layer of 50% Ca and 50% Mg", "family": "dipole layers between amorphous silica and largely crystalline hafnia", "design": {"dopant": "Mg", "codopant": "Ca", "share": 50}, "added_cations_1e14_per_cm2": {"Ca": 3.63, "Mg": 3.63}, "method": "Learned potentials made this structure. NEP89 quenched the two films, and PET-MAD relaxed them, and then, with every mass set to 25 u, melted the middle of the stack at 5000 K, held it at 3200 K for 4.5 ps, cooled it to 1400 K in 9 ps and then to 100 K, and relaxed it. r²SCAN at 500 eV (PAW, Γ point, dipole correction) then relaxed it for up to 12 steps, towards 0.12 eV/Å. Atoms tagged 0 stayed where the potentials put them, and those tagged 2 moved as one body. The undoped stacks' and crystalline oxides' values were calculated beforehand in the DFT code, with the same PAW files. A threshold shift is the vacuum step of a blank, which is the same stack with a layer of HfO₂, less this stack's.", "check_against_measurements": "This method missed its check: for six elements, differences between mean shifts were 0.32 V off, where 0.25 was allowed and predicting no change gives 0.44. That supports a large change's direction, and not its size. The other quantities are unchecked. No measured shift was compared for Ca.", "limits": "There is no silicon channel, gate metal or fixed charge, and the layer was put at the interface by hand. The potentials have no explicit long-range electrostatics. PET-MAD's energies favour large dipoles more than r²SCAN's do, so it probably exaggerates differences between layers. The slab's free faces can set its gap. The melt's height is fixed by an assumed volume for each oxide, which the added thickness mostly repeats.", "note": "This is one small glass. Its step scatters from glass to glass by 0.6 to 1.2 V, depending on the layer, so only the mean of many is a prediction. A state's shares are as the DFT code divides it among the atoms, and another division would give other shares.", "zero_of_the_shifts": "The blank only adds HfO₂ to HfO₂, which should shift nothing, yet its vacuum step lies 0.26 ± 0.05 V from that of the stack with no layer, for an unknown cause. So the zero of these shifts is unsure by about that much, and those from the blank were mostly more negative than the measured ones.", "threshold_shift_of_all_cells_V": {"mean": -0.598, "standard_error": 0.076, "cells": 128, "mean_from_the_stack_with_no_layer": -0.333}, "r2SCAN": {"vacuum_step_hafnia_less_silica_eV": -0.264, "slab_gap_eV": 3.752, "highest_filled_state_shares": {"Si": 0.0, "O": 0.94, "Hf": 0.05, "Mg": 0.0, "Ca": 0.01}, "lowest_empty_state_shares": {"Si": 0.3, "O": 0.61, "Hf": 0.03, "Mg": 0.04, "Ca": 0.02}, "threshold_shift_V": -1.276, "largest_force_left_eV_per_angstrom": 0.321, "dopants": {"Ca": {"effective_coordination_number": 5.43, "oxygen_bond_angstrom": 2.361, "share_of_its_oxygens_on_Si": 0.57, "share_of_its_oxygens_on_Hf": 0.65}, "Mg": {"effective_coordination_number": 3.98, "oxygen_bond_angstrom": 1.985, "share_of_its_oxygens_on_Si": 0.81, "share_of_its_oxygens_on_Hf": 0.5}}, "Si_O_Si_bridges": 37, "oxygens_on_one_Si": 21, "O_O_bonds": 0}, "structure_from_the_learned_potentials": {"cell_angstrom": [10.5, 10.5, 29.0], "elements": "Si O Si O O O O Si Si Si O Si Si O O O O O Si O O O Si Si O O Si O O Si Si O Si O O O O O Si O O Si O O O O O Si Si O O O O Si Si O O O O O O Si Si O O O O Si O Si O O O Hf Hf O Hf Hf O Hf Hf O O O O O O O O O Hf Hf Hf O O O O O O O Hf Hf Hf Hf O O O O Hf O O O Hf O O Hf O O O O O Hf O O O O O Hf O O O O Hf O Hf Hf Hf Hf O O O O O Hf O Mg Ca O O Mg Ca Ca O O O O Mg Ca Mg O", "tags": "1111100100001101100111010101011000010011100001010010110000011100101110112221112112112111112221111212111212121111121222121121221211121111121112211111111111111111", "positions_angstrom": [[7.708, 5.494, 9.869], [8.554, 9.027, 12.398], [2.29, 3.933, 11.653], [5.318, 10.192, 11.84], [7.204, 0.159, 9.984], [4.228, 0.771, 6.222], [3.615, 0.023, 8.577], [0.076, 5.255, 9.869], [8.544, 1.323, 6.338], [1.654, 8.799, 6.842], [7.317, 7.693, 6.32], [6.32, 3.353, 6.374], [9.654, 3.7, 15.718], [7.217, 1.726, 12.021], [10.498, 6.438, 8.764], [10.42, 2.264, 15.603], [6.767, 4.188, 10.068], [3.289, 8.769, 6.673], [4.272, 9.977, 7.192], [7.938, 6.631, 10.996], [3.641, 8.318, 12.873], [8.057, 3.392, 15.637], [1.027, 1.058, 6.054], [5.696, 3.17, 9.387], [3.034, 5.487, 8.239], [5.342, 1.85, 10.218], [7.544, 6.204, 6.962], [9.103, 4.573, 9.76], [8.376, 9.32, 8.202], [6.25, 0.841, 11.117], [3.739, 2.472, 13.71], [3.107, 3.1, 7.348], [0.102, 6.146, 7.184], [7.594, 2.522, 5.79], [7.888, 10.376, 5.922], [10.447, 0.336, 12.473], [9.104, 5.886, 6.655], [1.35, 9.315, 8.384], [2.958, 7.664, 14.253], [9.79, 0.247, 10.085], [0.24, 5.882, 11.321], [2.081, 4.222, 7.884], [1.308, 1.248, 7.659], [0.946, 4.78, 6.876], [2.177, 1.953, 5.275], [3.528, 3.106, 12.194], [8.712, 1.345, 7.983], [7.932, 7.481, 12.433], [7.343, 9.203, 6.922], [6.665, 4.953, 6.382], [7.552, 0.695, 16.76], [1.139, 9.95, 5.795], [6.368, 7.597, 12.78], [3.812, 5.585, 9.689], [8.544, 0.18, 9.106], [5.803, 9.532, 7.314], [6.145, 2.661, 7.853], [0.892, 7.412, 6.534], [7.179, 6.339, 8.541], [0.872, 3.514, 12.114], [1.201, 4.062, 9.347], [0.538, 10.231, 11.054], [2.012, 0.276, 8.77], [4.918, 3.121, 5.537], [2.779, 5.375, 11.067], [10.025, 1.533, 5.693], [1.705, 0.671, 10.315], [9.256, 10.111, 13.416], [4.377, 4.069, 9.598], [3.613, 2.255, 6.048], [4.575, 6.897, 10.066], [8.491, 0.853, 14.13], [2.131, 9.583, 21.876], [9.137, 7.911, 23.006], [0.398, 5.475, 21.398], [3.844, 3.642, 20.109], [9.098, 2.51, 20.699], [9.4, 0.485, 16.107], [9.146, 4.485, 21.903], [3.967, 2.334, 18.11], [5.857, 7.603, 19.132], [7.388, 6.666, 23.134], [5.837, 2.032, 18.808], [7.346, 1.078, 20.652], [5.635, 1.519, 22.58], [8.724, 6.682, 13.584], [9.269, 7.213, 17.32], [4.85, 4.034, 17.224], [5.486, 9.624, 15.191], [7.515, 8.819, 19.472], [3.878, 0.184, 22.413], [7.379, 0.183, 22.424], [5.634, 7.92, 22.999], [0.589, 8.609, 19.55], [3.935, 1.234, 20.678], [2.828, 1.114, 13.965], [2.997, 8.994, 15.187], [3.89, 9.106, 23.716], [3.767, 0.955, 16.749], [9.138, 1.515, 22.596], [0.96, 10.435, 18.687], [4.356, 10.191, 13.769], [4.373, 9.399, 16.893], [3.898, 5.478, 21.396], [3.948, 6.487, 19.536], [2.136, 1.519, 22.578], [7.291, 6.168, 19.36], [2.126, 7.012, 21.199], [0.862, 4.403, 18.234], [2.672, 9.088, 18.206], [9.41, 9.991, 18.194], [5.161, 7.474, 17.247], [2.19, 2.493, 20.834], [5.648, 4.492, 21.893], [8.789, 2.013, 18.812], [0.377, 0.181, 22.423], [5.628, 7.012, 21.194], [3.887, 6.664, 23.137], [2.073, 5.97, 17.426], [0.383, 9.101, 23.724], [5.512, 9.748, 18.497], [7.399, 0.288, 18.666], [7.377, 9.104, 23.725], [2.264, 3.433, 17.137], [2.147, 4.489, 21.895], [0.388, 6.66, 23.143], [7.384, 3.629, 20.354], [7.402, 5.476, 21.396], [0.454, 3.598, 20.126], [2.136, 1.696, 18.939], [5.936, 4.407, 14.143], [5.636, 9.584, 21.864], [7.111, 2.916, 13.848], [0.469, 6.044, 19.414], [3.457, 4.906, 16.197], [9.228, 7.85, 19.09], [5.646, 2.578, 20.852], [2.134, 7.915, 23.005], [5.189, 1.745, 13.795], [1.533, 7.07, 13.811], [0.361, 0.998, 20.559], [9.14, 7.008, 21.198], [9.131, 9.579, 21.879], [2.172, 7.331, 19.059], [10.388, 4.868, 14.918], [1.595, 7.172, 11.853], [6.207, 6.488, 14.73], [8.576, 3.777, 12.885], [9.709, 4.21, 17.315], [9.924, 5.119, 13.03], [9.388, 2.369, 11.519], [10.212, 7.18, 15.338], [0.872, 0.3, 16.772], [0.977, 8.755, 11.142], [9.816, 9.414, 14.79], [3.146, 3.528, 14.761], [5.051, 8.142, 11.473], [7.332, 3.65, 17.923], [1.928, 1.672, 15.8], [3.856, 6.466, 14.912]]}, "structure_after_r2SCAN": {"cell_angstrom": [10.5, 10.5, 29.0], "elements": "Si O Si O O O O Si Si Si O Si Si O O O O O Si O O O Si Si O O Si O O Si Si O Si O O O O O Si O O Si O O O O O Si Si O O O O Si Si O O O O O O Si Si O O O O Si O Si O O O Hf Hf O Hf Hf O Hf Hf O O O O O O O O O Hf Hf Hf O O O O O O O Hf Hf Hf Hf O O O O Hf O O O Hf O O Hf O O O O O Hf O O O O O Hf O O O O Hf O Hf Hf Hf Hf O O O O O Hf O Mg Ca O O Mg Ca Ca O O O O Mg Ca Mg O", "tags": "1111100100001101100111010101011000010011100001010010110000011100101110112221112112112111112221111212111212121111121222121121221211121111121112211111111111111111", "positions_angstrom": [[7.769, 5.498, 9.849], [8.598, 9.07, 12.426], [2.274, 3.841, 11.585], [5.4, 10.095, 11.794], [7.193, 0.124, 9.94], [4.228, 0.771, 6.222], [3.615, 0.023, 8.577], [0.116, 5.262, 9.869], [8.544, 1.323, 6.338], [1.654, 8.799, 6.842], [7.317, 7.693, 6.32], [6.32, 3.353, 6.374], [10.013, 3.501, 15.596], [7.346, 1.592, 12.032], [10.498, 6.438, 8.764], [10.829, 2.087, 15.423], [6.817, 4.199, 10.073], [3.289, 8.769, 6.673], [4.272, 9.977, 7.192], [8.129, 6.662, 10.908], [3.765, 8.187, 12.761], [8.421, 3.095, 15.614], [1.027, 1.058, 6.054], [5.751, 3.162, 9.399], [3.034, 5.487, 8.239], [5.436, 1.868, 10.281], [7.544, 6.204, 6.962], [9.153, 4.55, 9.76], [8.376, 9.32, 8.202], [6.308, 0.784, 11.131], [3.783, 2.177, 13.452], [3.107, 3.1, 7.348], [0.102, 6.146, 7.184], [7.594, 2.522, 5.79], [7.888, 10.376, 5.922], [10.451, 0.42, 12.451], [9.104, 5.886, 6.655], [1.35, 9.315, 8.384], [3.232, 7.413, 14.16], [9.794, 0.254, 10.076], [0.329, 5.903, 11.301], [2.081, 4.222, 7.884], [1.308, 1.248, 7.659], [0.946, 4.78, 6.876], [2.177, 1.953, 5.275], [3.436, 2.823, 11.966], [8.712, 1.345, 7.983], [8.045, 7.506, 12.354], [7.343, 9.203, 6.922], [6.665, 4.953, 6.382], [7.932, -0.136, 16.632], [1.139, 9.95, 5.795], [6.47, 7.472, 12.606], [3.837, 5.54, 9.673], [8.544, 0.18, 9.106], [5.803, 9.532, 7.314], [6.145, 2.661, 7.853], [0.892, 7.412, 6.534], [7.179, 6.339, 8.541], [0.829, 3.491, 12.023], [1.219, 4.051, 9.34], [0.54, 10.262, 11.068], [2.012, 0.276, 8.77], [4.918, 3.121, 5.537], [2.853, 5.272, 11.064], [10.025, 1.533, 5.693], [1.705, 0.686, 10.305], [9.325, 10.155, 13.45], [4.427, 4.043, 9.537], [3.613, 2.255, 6.048], [4.598, 6.866, 9.987], [8.554, 0.879, 14.182], [2.855, 8.957, 21.624], [9.861, 7.286, 22.755], [1.122, 4.849, 21.146], [4.575, 3.024, 19.887], [9.823, 1.864, 20.337], [9.806, 0.397, 16.247], [9.871, 3.86, 21.652], [4.647, 1.771, 17.84], [6.497, 6.893, 18.864], [8.112, 6.041, 22.882], [6.503, 1.388, 18.614], [8.133, 0.473, 20.395], [6.359, 0.894, 22.329], [8.817, 6.681, 13.507], [9.972, 6.776, 17.229], [5.493, 3.457, 17.125], [5.918, 9.044, 14.908], [8.081, 8.141, 19.302], [4.602, -0.442, 22.162], [8.103, -0.442, 22.173], [6.359, 7.294, 22.748], [1.324, 8.085, 19.397], [4.652, 0.631, 20.471], [2.976, 0.802, 13.818], [3.384, 8.711, 15.14], [4.614, 8.48, 23.465], [4.503, 0.415, 16.4], [9.862, 0.89, 22.345], [1.615, 9.899, 18.48], [4.612, 9.935, 13.79], [4.962, 8.883, 16.724], [4.622, 4.853, 21.145], [4.643, 5.905, 19.282], [2.861, 0.894, 22.327], [7.857, 5.413, 19.09], [2.85, 6.387, 20.948], [1.549, 3.949, 17.925], [3.267, 8.546, 17.915], [9.999, 9.463, 18.203], [5.842, 6.918, 16.914], [2.913, 1.888, 20.587], [6.372, 3.866, 21.642], [9.495, 1.464, 18.344], [1.101, -0.444, 22.172], [6.352, 6.386, 20.942], [4.611, 6.039, 22.885], [2.808, 5.452, 17.2], [1.107, 8.476, 23.473], [6.005, 9.077, 18.419], [7.852, -0.414, 18.532], [8.101, 8.479, 23.473], [2.956, 2.877, 16.945], [2.871, 3.864, 21.643], [1.112, 6.035, 22.891], [8.113, 2.981, 20.13], [8.127, 4.85, 21.144], [1.192, 3.006, 19.792], [2.902, 1.022, 18.717], [5.993, 4.197, 14.627], [6.361, 8.959, 21.613], [7.264, 2.704, 13.927], [1.2, 5.499, 19.203], [4.3, 4.423, 15.835], [9.939, 7.429, 18.974], [6.343, 1.97, 20.63], [2.858, 7.289, 22.753], [5.303, 1.623, 13.62], [1.752, 6.931, 13.776], [1.056, 0.425, 20.308], [9.864, 6.383, 20.947], [9.855, 8.953, 21.627], [2.852, 6.769, 18.818], [10.488, 4.737, 14.724], [1.694, 7.212, 11.857], [6.502, 6.545, 14.692], [8.452, 3.775, 12.855], [10.282, 3.903, 17.175], [9.908, 5.061, 12.929], [9.372, 2.394, 11.425], [10.446, 7.121, 15.165], [1.302, 0.016, 16.642], [0.969, 8.783, 11.189], [10.032, 9.438, 14.728], [3.296, 3.281, 14.501], [5.148, 8.081, 11.362], [7.832, 3.342, 17.842], [2.259, 1.419, 15.645], [4.174, 6.208, 14.684]]}, "run_times": ["melt and quench of 2 cells with the learned potential PET-MAD, 64 runs (160 atoms): 2,110 to 10,808 s each on 4 vCPUs (AMD EPYC, Intel Xeon).", "r²SCAN relaxation, 128 runs (160 atoms): 82 to 822 s each on 16 vCPUs (AMD EPYC, Intel Xeon).", "HSE06 single point, 4 runs (160 atoms): 378 to 899 s each on 16 vCPUs (AMD EPYC, Intel Xeon)."]}